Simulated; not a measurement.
{"formula": "Y2Mg3Pd2", "space_group": "C2/m", "property": "orbital make-up of the electronic states", "method": {"name": "r²SCAN, with Löwdin's projections of the states", "program": "our DFT code", "known_error": "In our tests on 61 crystals, our DFT code and VASP agreed within 0.05 eV on a centre and 1 point on a share nine times in ten, but another choice of orbitals often changes a share by 10 to 60% of itself, and typically moves a centre by 0.1 eV, or by 0.3 for an early metal's d and 0.7 for a metal's p."}, "notes": ["Our DFT code projects the states on free atoms' orbitals, made orthogonal by Löwdin's method, and our own script averages over energy, so counts and shares are approximate.", "A shell's centre is the mean energy of the middle 80% of its filled states, over all its element's atoms, and its marks are the means around their 10% and 90% points. Its count includes its share of the bonds, so a formally empty shell has one too.", "Energies are from the Fermi level, and states are counted down to −12 eV, or −17 for Y 4d. A shell may have gaps between its marks, so its centre is a mean and needn't be a level. Weight in a distant band can pull a mark far out, and the centre too.", "Densities of states are of both spins, and are converged to about 5%, except beside narrow peaks and in dips. Those at the Fermi level are averaged over about 0.1 eV, so beside a steep edge they take in its tail.", "The d shell of Y is wide enough to take in part of the neighbours' states, so its weight in the filled states and at the Fermi level can be too high."], "caution": "Some of these results are doubtful; see the notes after them.", "values": {"filled_shells": {"Y 4d": {"electrons_per_atom": 2.3, "centre_eV": -1.87, "lower_mark_eV": -4.1, "upper_mark_eV": -0.2}, "Pd 4d": {"electrons_per_atom": 9.5, "centre_eV": -3.45, "lower_mark_eV": -4.1, "upper_mark_eV": -2.7}}, "states_at_the_fermi_level_per_eV_per_atom": 0.51, "mean_states_per_eV_per_atom_in_ranges_from_the_fermi_level": {"−1.5 to 0 eV": 0.48, "−0.3 to 0 eV": 0.53, "0 to 0.3 eV": 0.58, "0 to 1.5 eV": 0.66}, "shares_at_the_fermi_level_percent": {"Y 4d": 53, "Pd 4d": 6, "the rest": 41}, "states_at_the_fermi_level_per_eV_per_atom_of_its_element": {"Y 4d": 0.94, "Pd 4d": 0.11}}, "structure": {"cell": {"a": 10.085, "b": 4.36, "c": 7.519, "beta": 112.45}, "sites": [["Y", "4i", 0.3586, 0, 0.2127], ["Mg", "2a", 0, 0, 0], ["Mg", "4i", 0.1352, 0, 0.4413], ["Pd", "4i", 0.3512, 0, 0.8043]], "relaxed_in": "r²SCAN", "starting_structure": "a calculated one from the Alexandria database"}, "ground_state": {"method": "r²SCAN", "program": "our DFT code", "energy_above_hull_meV_per_atom": 6, "magnetic_order": "none"}, "notes_on_the_results": {"notes": ["Within 1.5 eV of the Fermi level the density of states, per eV and atom and averaged over about 0.1 eV, is highest (0.91) at the upper end of that range. Within 1.5 eV of the Fermi level it is lowest (0.39) at −1.45 eV.", "The rest of the states lies in shells that aren't named, such as most elements' outer s, or in no orbital, as between the atoms. At the Fermi level it is so large that the named shells are a poor description. Most metals' empty p shells aren't projected on, so their neighbours' counts and shares take in part of that weight."]}, "run_times": {"this_property": ["Our DFT code, r²SCAN single point with density of states (7 atoms, 405 k-points, 2,890-point k-mesh for the density of states): 31 s on 16 vCPUs (AMD EPYC)."]}}